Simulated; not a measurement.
{"formula": "ScIrSn2", "space_group": "Cmcm", "property": "orbital make-up of the electronic states", "method": {"name": "r²SCAN, with Löwdin's projections of the states", "program": "our DFT code", "known_error": "In our tests on 61 crystals, our DFT code and VASP agreed within 0.05 eV on a centre and 1 point on a share nine times in ten, but another choice of orbitals often changes a share by 10 to 60% of itself, and typically moves a centre by 0.1 eV, or by 0.3 for an early metal's d and 0.7 for a metal's p."}, "notes": ["Our DFT code projects the states on free atoms' orbitals, made orthogonal by Löwdin's method, and our own script averages over energy, so counts and shares are approximate.", "A shell's centre is the mean energy of the middle 80% of its filled states, over all its element's atoms, and its marks are the means around their 10% and 90% points. Its count includes its share of the bonds, so a formally empty shell has one too.", "Energies are from the Fermi level, and states are counted down to −12 eV, or −17 for Sc 3d, Sn 5s and Sn 5p. A shell may have gaps between its marks, so its centre is a mean and needn't be a level. Weight in a distant band can pull a mark far out, and the centre too.", "Densities of states are of both spins, and are converged to about 5%, except beside narrow peaks and in dips. Those at the Fermi level are averaged over about 0.1 eV, so beside a steep edge they take in its tail.", "The rest of the states lies in shells that aren't named, such as most elements' outer s, or in no orbital, as between the atoms. Most metals' empty p shells aren't projected on, so their neighbours' counts and shares take in part of that weight.", "The d shell of Sc is wide enough to take in part of the neighbours' states, so its weight in the filled states and at the Fermi level can be too high.", "These states are calculated without spin–orbit coupling, which would split Ir 5d and Sn 5p.", "The remaining notes are on the crystal's structure and ground state.", "r²SCAN puts grey tin, the reference for Sn, about 0.1 eV per atom too far below white tin, the metal (against the real difference in Mehl et al., arXiv:2010.07168). So a metal's formation energy can be about 0.1 eV too high for each Sn atom, as our fit to measured intermetallics also finds, with a wide scatter. That changes its energy above the hull only where elemental Sn is a competing phase."], "structure": {"cell": {"a": 4.183, "b": 10.216, "c": 7.643}, "sites": [["Sc", "4c", 0, 0.0712, 0.25], ["Ir", "4c", 0, 0.785, 0.25], ["Sn", "8f", 0, 0.3632, 0.0445]], "relaxed_in": "r²SCAN", "starting_structure": "a guess, made by putting other elements into a known structure and scaling its cell"}, "values": {"filled_shells": {"Sc 3d": {"electrons_per_atom": 1.8, "centre_eV": -2.47, "lower_mark_eV": -6.5, "upper_mark_eV": -0.4}, "Ir 5d": {"electrons_per_atom": 8.2, "centre_eV": -3.41, "lower_mark_eV": -5.4, "upper_mark_eV": -1.8}, "Sn 5s": {"electrons_per_atom": 1.3, "centre_eV": -8.62, "lower_mark_eV": -11.0, "upper_mark_eV": -3.7}, "Sn 5p": {"electrons_per_atom": 2.8, "centre_eV": -4.19, "lower_mark_eV": -8.2, "upper_mark_eV": -1.3}}, "states_at_the_fermi_level_per_eV_per_atom": 0.39, "mean_states_per_eV_per_atom_in_ranges_from_the_fermi_level": {"−1.5 to 0 eV": 0.35, "−0.3 to 0 eV": 0.26, "0 to 0.3 eV": 0.6, "0 to 1.5 eV": 0.87}, "shares_at_the_fermi_level_percent": {"Sc 3d": 52, "Ir 5d": 19, "Sn 5p": 18, "Sn 5s": 5, "the rest": 7}, "states_at_the_fermi_level_per_eV_per_atom_of_its_element": {"Sc 3d": 0.81, "Ir 5d": 0.3, "Sn 5s": 0.036, "Sn 5p": 0.14}}, "ground_state": {"method": "r²SCAN", "program": "our DFT code", "energy_above_hull_meV_per_atom": 84, "magnetic_order": "none"}, "notes_on_the_results": {"notes": ["Within 1.5 eV of the Fermi level the density of states, per eV and atom and averaged over about 0.1 eV, is highest (1.27) at +1.00 eV. Within 1.5 eV of the Fermi level it is lowest (0.23) at −0.25 eV."]}, "run_times": {"this_property": ["Our DFT code, r²SCAN single point with density of states (8 atoms, 405 k-points, 2,601-point k-mesh for the density of states): 23 s on 16 vCPUs (AMD EPYC)."]}}